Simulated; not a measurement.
{"formula": "C13H12ClN3O3", "space_group": "Cc", "property": "band gap", "method": {"name": "HSE06, without phonons or spin–orbit coupling, but for the values that name the coupling", "program": "dft", "known_error": ""}, "notes": ["Coordinates of k are in the reciprocal axes of the conventional cell."], "structure": {"cell": {"a": 27.54, "b": 3.658, "c": 12.144, "beta": 91.17}, "sites": [["C", "4a", 0, -0.0023, 0], ["C", "4a", -0.0011, 0.0599, 0.6132], ["C", "4a", 0.0404, 0.0274, 0.1737], ["C", "4a", 0.0769, 0.2167, 0.0052], ["C", "4a", 0.0806, 0.1644, 0.1189], ["C", "4a", 0.1241, 0.2743, 0.1849], ["C", "4a", 0.2448, 0.4411, 0.1158], ["C", "4a", 0.2888, 0.3933, 0.6576], ["C", "4a", 0.2932, 0.2616, 0.7666], ["C", "4a", 0.3284, 0.3543, 0.5878], ["C", "4a", 0.3362, 0.0979, 0.8032], ["C", "4a", 0.3709, 0.1869, 0.6237], ["C", "4a", 0.3745, 0.0589, 0.7317], ["H", "4a", 0.0421, -0.0126, 0.2624], ["H", "4a", 0.1061, 0.3349, 0.9583], ["H", "4a", 0.1619, 0.2242, 0.3814], ["H", "4a", 0.1688, 0.1542, 0.0523], ["H", "4a", 0.2122, 0.0469, 0.403], ["H", "4a", 0.2285, 0.4146, 0.7951], ["H", "4a", 0.2439, 0.3526, 0.0302], ["H", "4a", 0.3249, 0.4609, 0.5046], ["H", "4a", 0.3388, -0.002, 0.8871], ["H", "4a", 0.4008, 0.1532, 0.5682], ["H", "4a", 0.4072, 0.0774, 0.2607], ["H", "4a", 0.4669, 0.3313, 0.1516], ["O", "4a", 0.1211, 0.3673, 0.2822], ["O", "4a", 0.1844, 0.1447, 0.4407], ["O", "4a", 0.256, 0.2933, 0.8368], ["N", "4a", 0.0369, 0.1345, 0.9466], ["N", "4a", 0.1663, 0.2741, 0.1292], ["N", "4a", 0.2071, 0.4137, 0.1773], ["Cl", "4a", 0.4492, 0.3821, 0.9191]], "relaxed_in": "r²SCAN+rVV10", "starting_structure": "a measured one from the Crystallography Open Database"}, "values": {"band_gap_eV": 3.3, "gap_type": "indirect", "valence_top_at": "zone-boundary point k = (1, 0, 0)", "conduction_bottom_at": "zone-boundary point k = (0.5, 0.5, 0)", "least_direct_gap_eV": 3.47, "least_direct_gap_at": "zone-boundary point k = (1, 0, 0)", "band_gap_with_spin_orbit_eV": 3.3}, "ground_state": {"method": "r²SCAN+rVV10", "program": "dft", "energy_above_hull_meV_per_atom": 274, "band_gap_eV": 2.56, "magnetic_order": "none"}, "notes_on_the_results": {"notes": ["Spin–orbit coupling doesn't change the gap in r²SCAN on this structure, and so is taken not to change HSE06's.", "The remaining notes are on the crystal's structure and ground state.", "Its volume ends 7% smaller than in the measured structure from which it began. The calculation leaves out thermal and zero-point expansion."]}, "run_times": {"this_property": ["HSE06 single point with band energies (64 atoms, 20 k-points, bands at 3 k-points): 2.2 min on 32 vCPUs (Intel Xeon).", "r²SCAN single point, 2 runs (64 atoms): 25 s (40 k-points) and 49 s (80 k-points) on 16 vCPUs (Intel Xeon).", "r²SCAN single point with band energies, 2 runs (64 atoms, 40 k-points): 30 s (bands at 13 k-points) and 67 s (bands at 62 k-points) on 16 vCPUs (Intel Xeon).", "r²SCAN+SOC single point with band energies (64 atoms, 40 k-points, with a search for the band edges over many further k-points): 3.0 min on 16 vCPUs (Intel Xeon).", "Together these used 2.7 vCPU-hours.", "Of these, the runs added for a study of the band edges with spin–orbit coupling (methods run: r²SCAN, r²SCAN+SOC) used 94 vCPU-minutes.", "A calculation may also rest on runs that weren't added for it."]}}